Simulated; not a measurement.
{"property": "capture of carriers at a defect's level", "host": "rutile SnO₂", "formula": "SnO2", "space_group": "P4_2/mnm", "defect": "Cu on a site of Sn", "symbol": "Cu_Sn", "level": "(-1/-2)", "series": ["Capture at the levels of Cu_Sn in rutile SnO₂", "Capture at the (-1/-2) level of Cu_Sn in rutile SnO₂, alone and with a neighbouring defect", "Capture at the (-1/-2) level of defects on a site of Sn in rutile SnO₂", "Capture at the (-1/-2) level of Cu on a cation's site, in several hosts"], "method": "Every value is calculated by DFT, and not measured, in our plane-wave PAW DFT code. Each is under its method's name: the screened hybrid HSE06; DD-r²SCAN, which is r²SCAN with a share of 1/ε∞ = 0.243 of unscreened exact exchange; the middle-range hybrid HISS; or plain r²SCAN, whose gap is too narrow. The cell has 120 sites, on r²SCAN's lattice, with one mean-value k-point and smooth cutoffs centred on 510 eV (HSE06 and HISS) and 540 eV (DD-r²SCAN and r²SCAN). Each charge's start came from a search of many sites, shapes and spins in r²SCAN and HSE06. HSE06 relaxed those starts. To find two states that a downhill path joins, one charge's structure is then given the other charge and relaxed. Each method relaxed both states at those spins, and followed each along the line through the minima, with closed shells kept unpolarised. Lower electronic states were searched for at both minima's structures, and not at the other points. The points take a looser SCF tolerance than the default, which moved a test's energy by under 0.2 meV. Where the carrier leaves its orbital on the defect, the difference of the two curves is extended as a straight line. Levels have Kumagai and Oba's correction (Phys. Rev. B 89, 195205), and count from that method's own band edges. The ions beyond the cell are added, as a second vibration that a point charge displaces, to the relaxation energies, Huang–Rhys factors, light, barriers and cross-sections. Cross-sections follow Alkauskas, Yan and Van de Walle (Phys. Rev. B 90, 075202), on each method's anharmonic curves. All take HSE06's electron–phonon coupling with the bands within 26 meV of the edge, uncorrected for the cell's charge, and a point charge's Sommerfeld factor at HSE06's harmonic mean mass. That analysis is by our own code. There is no spin–orbit coupling, dispersion term, vibrational entropy or narrowing of the gap by vibrations.", "lab_check": {"result": "This kind missed most of the marks that were set before it was compared with measurements. Only its levels passed. The figures are HSE06's, mostly for Si, Ge and GaN, and no gate oxide or silicon nitride was checked.", "levels": "Passed in HSE06 and DD-r²SCAN, and missed in the other two. 55 of 57 were found, and missed by 0.13 eV on average (10% of the gap), and by up to 0.67. DD-r²SCAN's missed by 0.13, HISS's by 0.18 and r²SCAN's by 0.28. Differences within a host missed by 0.14 eV, which is 90% of their mean size, though those over 0.2 eV had the right sign in 93% of pairs. The only three in oxides (Ga₂O₃ and ZnO) were all about 0.4 eV too shallow (34 to 71% of their depth). HSE06's gaps of GaN and AlN are 8% too narrow, and the other hybrids' 5 to 16% too wide. Oxides' gaps may be further off.", "relaxation_energies": "Missed. 20 were too large by 0.17 eV on average (53% of the measured mean), as an offset and not a factor, and the other hybrids' were larger still. In GaN about 0.07 eV of that comes from how the measured ones are defined. Changes within a host were good to 28%, and those over 0.1 eV had the right sign in 96% of pairs. Ten phonon energies were 37% too low, largely as they leave out the ions beyond the cell.", "light": "Missed. All 16 energies were too low, by 0.45 eV on average (17%; DD-r²SCAN's missed by 12% and HISS's by 11%) and by up to 1.3 in ZnO, though changes over 0.2 eV within a host all had the right sign. Ten widths in GaN were within 11% on average, but their order was unreliable.", "cross_sections": "Missed badly. 30 of 44 got a value. The 16 that release under three times their relaxation energy were off by a median factor of 10, and by up to 10⁵. The other 14 were off by a median factor of about 6,000, and by up to 10¹⁰ or more, nearly all too low, as were all 7 at attractive centres.", "barriers": "Missed. The cross-sections' own had a value for only 11, which missed by 0.02 eV on average, or as much as their size. Of the 16 classical barriers on the curves, 8 were under 0.1 eV, and the rest were 0.12 to 2.3 eV. So a high barrier or a small cross-section here doesn't show that the real capture is slow."}, "known_error": "A random sample, of 69 levels of 25 defects, was repeated in HSE06 in a cell about twice as large, at one k-point. In gaps over 2 eV the levels moved by 0.3% of the gap on average, the relaxation energies by 1.5% of their mean and the barriers by 5% of theirs. In narrower gaps those were 1.3%, 7% and 27%, the last mostly in a few cases. Cross-sections typically moved under twofold, but at worst by over 10⁵ (in Ge). By the later, fuller set of those repeats, about one in nine distances between the minima, and one in seven Huang–Rhys factors, moved by 10% or more. Searching 26 crossings in all coordinates changed their barriers by about 20% of their mean, and lowered 5 by over 0.1 eV. In a small cell, VASP's HSE06 repeated 172 sums of the two relaxation energies to 0.3% of their mean in the wider gaps, and to 0.5% in the narrower. In one more it ended in another electronic state, and was 55% higher. A barrier that rests on an extended curve is rough. Searching 47 defects again, with three times the random moves, found a state that was over 0.1 eV lower at 5 of their 154 stable charges (3%), all in oxides.", "definitions": "Q is the mass-weighted distance along the straight line from the higher charge's minimum (x = 0) to the lower's (x = 1). A charge's relaxation energy is its energy at the other's structure above its own minimum. Its phonon energy is from the cell's curvature along Q about that minimum, and its Huang–Rhys factor counts the phonons in its relaxation. A barrier on the curves is the least classical energy at which the two states meet, with the carrier at its band's edge. Tunnelling or a crossing off the line can make a real activation energy far lower, and a repulsive centre's field adds to it. Marcus's is (released − λ)²/4λ, for the mean relaxation energy λ, where the two are within twofold. A capture is inverted if it releases more than the final charge's relaxation energy. Light's energies are vertical ones, between the level and that band's edge. They're given where they lie in the gap and both charges keep the carrier on the defect, and don't show that it glows. A width is at half height, for a Gaussian. It takes one vibration along the line for all those in the cell, and so is narrower than they would give wherever soft and stiff ones both take part. A cross-section is for direct capture by many phonons alone, into one final structure, and is the coefficient over √(3kT/m), with the density-of-states mass. It leaves out capture through excited or hydrogen-like states, other vibrations, Auger capture and light, so a real one can be far larger. The carrier is taken to be in its band, though many oxides trap holes by themselves. A host's atom between the sites, with an empty site beside it, has sometimes just swung aside by about 1 Å, with its bonds whole. A small v is a vacancy.", "notes_with_values_in_HSE06_unless_they_name_another_method": ["Some of these results are doubtful; see the notes after them."], "band_gap_eV": {"HSE06": 2.86, "DD-r²SCAN": 3.99, "HISS": 4.05, "r²SCAN": 1.78}, "level_above_valence_band_eV": {"HSE06": 2.39, "DD-r²SCAN": 2.91, "HISS": 2.61, "r²SCAN": 2.15}, "distance_between_the_minima_u½Å": {"HSE06": 1.39, "DD-r²SCAN": 1.43, "HISS": 1.44, "r²SCAN": 1.34}, "longest_move_of_an_atom_Å": {"HSE06": 0.13, "DD-r²SCAN": 0.14, "HISS": 0.14, "r²SCAN": 0.12}, "part_of_each_relaxation_energy_from_ions_beyond_the_cell_eV": 0.28, "states": [{"charge": -1, "net_spin_μB": 2, "structure_in_HSE06": "One Cu lies on a 6-fold site of Sn, with 6 O at 2.02 Å.", "relaxation_energy_eV": {"HSE06": 0.82, "DD-r²SCAN": 0.9, "HISS": 0.92, "r²SCAN": 0.72}, "phonon_energy_meV": {"HSE06": 51, "DD-r²SCAN": 53, "HISS": 54, "r²SCAN": 47}, "Huang_Rhys_factor": {"HSE06": 14.0, "DD-r²SCAN": 15.0, "HISS": 16.0, "r²SCAN": 13.0}}, {"charge": -2, "net_spin_μB": 1, "structure_in_HSE06": "One Cu lies on a 6-fold site of Sn, with 6 O at 2.03 to 2.14 Å.", "relaxation_is_a_rough_one_from_an_extended_curve_in": "r²SCAN", "relaxation_energy_eV": {"HSE06": 0.86, "DD-r²SCAN": 0.94, "HISS": 0.98, "r²SCAN": 0.71}, "phonon_energy_meV": {"HSE06": 49, "DD-r²SCAN": 50, "HISS": 51, "r²SCAN": 45}, "Huang_Rhys_factor": {"HSE06": 16.0, "DD-r²SCAN": 17.0, "HISS": 17.0, "r²SCAN": 13.0}}], "electron_capture": {"reaction": "Cu_Sn(-1) + e⁻ → Cu_Sn(-2)", "centre": "repulsive", "energy_released_eV": {"HSE06": 0.47, "DD-r²SCAN": 1.08, "HISS": 1.44, "r²SCAN": -0.38}, "barrier_on_the_curves_eV": {"HSE06": 0.04, "DD-r²SCAN": 0.0, "HISS": 0.05}, "Marcus's_barrier_eV": {"HSE06": 0.04, "DD-r²SCAN": 0.01, "HISS": 0.06, "r²SCAN": 0.42}, "emitted_light_eV": {"DD-r²SCAN": 0.14, "HISS": 0.46}, "absorbed_light_that_frees_the_carrier_eV": {"HSE06": 1.29, "DD-r²SCAN": 1.97, "HISS": 2.36, "r²SCAN": 0.34}, "doubts_on_the_cross_section": "With the coupling at Cu_Sn(-1) instead, HSE06 gives 1.5e-19 cm².", "direct_multiphonon_cross_section_at_300_K_cm²": {"HSE06": 4.1e-21, "DD-r²SCAN": 1.9e-20, "HISS": 7.2e-21, "r²SCAN": "under 1e-24"}, "its_range_among_the_hybrids_in_decades": 0.7, "in_HSE06": {"coupling_eV_per_u½Å": 0.0005, "coupling_taken_at": "Cu_Sn(-2)", "Sommerfeld_factor_at_300_K": 0.04, "coefficient_at_300_K_cm³_per_s": 9.9e-14, "cross_section_cm²": {"150 K": 1.5e-21, "450 K": 6.5e-21}, "its_activation_energy_near_300_K_eV": 0.03}}, "hole_capture": {"reaction": "Cu_Sn(-2) + h⁺ → Cu_Sn(-1)", "centre": "attractive", "energy_released_eV": {"HSE06": 2.39, "DD-r²SCAN": 2.91, "HISS": 2.61, "r²SCAN": 2.15}, "Marcus's_barrier_eV": {"HSE06": 0.71, "DD-r²SCAN": 1.08, "HISS": 0.72, "r²SCAN": 0.73}, "emitted_light_eV": {"HSE06": 1.57, "DD-r²SCAN": 2.01, "HISS": 1.69, "r²SCAN": 1.44}, "its_width_at_0_K_eV": {"HSE06": 0.5, "DD-r²SCAN": 0.53, "HISS": 0.53, "r²SCAN": 0.47}, "absorbed_light_that_frees_the_carrier_eV": {"DD-r²SCAN": 3.85, "HISS": 3.59}, "doubts_on_the_cross_section": "The coupling along the line is very weak, as it is where symmetry forbids it, so other vibrations, or a band just past the edge, may carry the capture. An attractive centre often captures much faster through its hydrogen-like states.", "direct_multiphonon_cross_section_at_300_K_cm²": {"HSE06": "under 1e-24", "DD-r²SCAN": "under 1e-24", "HISS": "under 1e-24", "r²SCAN": "under 1e-24"}, "in_HSE06": {"coupling_eV_per_u½Å": 0.0, "coupling_taken_at": "Cu_Sn(-1)", "Sommerfeld_factor_at_300_K": 34.0}}, "agreement_between_methods": {"the_level_lies": {"in the gap's upper half": "HSE06, DD-r²SCAN and HISS", "outside the gap": "r²SCAN"}, "the_lower_barrier_on_the_curves_is": {"the electron's": "HSE06, DD-r²SCAN, HISS and r²SCAN"}, "the_electron's_capture_is": {"not inverted": "HSE06 and r²SCAN", "inverted": "DD-r²SCAN and HISS"}, "the_hole's_capture_is": {"inverted": "HSE06, DD-r²SCAN, HISS and r²SCAN"}, "range_of_λ_among_the_hybrids_as_percent_of_its_mean": 12}, "atoms_in_HSE06": {"orbital_that_takes_the_carrier": "By Löwdin's projections at x = 0.5 and one k-point, which can make like atoms differ, it has 50% on Cu1 (mostly d), 10% on O1 (mostly p), 10% on O3 (mostly p), 10% on O2 (mostly p) and 10% on O4 (mostly p), and 1% on the half of the atoms that is furthest from the defect.", "bonds_and_near_distances_that_change_most_Å_from_-1_to_-2": ["O3–Cu1 2.019 → 2.143", "O1–Cu1 2.019 → 2.143", "O4–Cu1 2.019 → 2.141", "O2–Cu1 2.019 → 2.141", "Sn2–O3 2.035 → 1.979", "Sn1–O1 2.035 → 1.979"], "columns": "atom | place at x = 0, in Å from the defect's middle | move to x = 1, in Å | moments at x = 0 and 1, in μB | Bader charges likewise", "nearest_atoms": ["Cu1 | 0.00 0.00 0.00 | 0.00 0.00 0.00 | 1.12 0.81 | 1.59 1.36", "O1 | 0.90 -0.91 1.56 | 0.04 -0.04 0.12 | 0.13 0.01 | -1.24 -1.31", "O2 | 0.90 -0.91 -1.56 | 0.04 -0.04 -0.11 | 0.13 0.01 | -1.24 -1.31", "O3 | -0.90 0.91 -1.56 | -0.04 0.04 -0.12 | 0.13 0.01 | -1.24 -1.31", "O4 | -0.91 0.91 1.56 | -0.04 0.04 0.11 | 0.13 0.01 | -1.24 -1.31", "O5 | -1.43 -1.43 0.00 | -0.01 -0.01 0.00 | 0.11 0.05 | -1.23 -1.27", "O6 | 1.43 1.43 0.00 | 0.01 0.01 0.00 | 0.11 0.05 | -1.23 -1.27", "Sn1 | 2.34 -2.35 1.59 | 0.00 0.00 0.01 | 0.01 0.00 | 2.62 2.62", "Sn2 | -2.34 2.35 -1.59 | 0.00 0.00 -0.01 | 0.01 0.00 | 2.62 2.62"]}, "curves_in_HSE06": {"columns": "x | Q in u½Å | the cell's energy in eV above its own minimum, of Cu_Sn(-1) | of Cu_Sn(-2). Brackets mark a point that the curve leaves out, as one charge's electrons are changing their state there or before it, and a dash one that wasn't obtained.", "points": ["-1.90 | -2.64 | 2.626 | –", "-1.44 | -2.00 | 1.421 | –", "-0.97 | -1.35 | 0.619 | (1.990)", "-0.49 | -0.69 | 0.152 | 1.342", "0.00 | 0.00 | 0.000 | 0.582", "0.25 | 0.35 | 0.036 | 0.322", "0.50 | 0.70 | 0.142 | 0.141", "0.75 | 1.04 | 0.312 | 0.035", "1.00 | 1.39 | 0.542 | 0.000", "1.50 | 2.09 | 1.168 | 0.132", "2.07 | 2.88 | 2.115 | 0.586", "2.68 | 3.73 | 3.322 | 1.384", "3.34 | 4.65 | (4.452) | 2.581"]}, "host_crystal": {"primitive_cell_Å": ["0.0000 0.0000 3.2007", "4.7596 0.0000 0.0000", "0.0000 4.7596 0.0000"], "supercell_matrix": [[-2, 2, -1], [2, -1, -2], [-2, -2, 1]], "nearest_image_Å": 12.4, "means_over_directions_in_r²SCAN": {"optical_permittivity": 4.12, "static_permittivity": 11.2, "mean_longitudinal_optical_phonon_meV": 79}, "masses_of_one_band_and_valley_in_HSE06": {"electron": {"density_of_states": 0.23, "harmonic_mean": 0.23}, "hole": {"density_of_states": 1.4, "harmonic_mean": 1.4}}}, "notes_on_the_results": {"notes_with_values_in_HSE06_unless_they_name_another_method": ["In r²SCAN the level lies outside the gap, so one of the two charges would give up its carrier to a band."]}, "run_times": ["HSE06 relaxation and search for lower electronic states in our DFT code, 3 runs (120 atoms): 21 to 43 s each on one H100.", "HSE06 in our DFT code: both charges' relaxations, the points of both curves, and the searches for lower electronic states (120 atoms): 180 s on one H100.", "HSE06 relaxation of the perfect supercell, and band edges in the primitive cell, in our DFT code (120 atoms): 16 s on one H200.", "HSE06 electron–phonon couplings with the band edges in our DFT code (120 atoms): 133 s on one H100.", "DD-r²SCAN in our DFT code: both charges' relaxations, the points of both curves, and the searches for lower electronic states (120 atoms): 237 s on one H100.", "DD-r²SCAN relaxation of the perfect supercell, and band edges in the primitive cell, in our DFT code (120 atoms): 12 s on one H200.", "HISS in our DFT code: both charges' relaxations, the points of both curves, and the searches for lower electronic states (120 atoms): 228 s on one H100.", "HISS relaxation of the perfect supercell, and band edges in the primitive cell, in our DFT code (120 atoms): 22 s on one H200.", "r²SCAN in our DFT code: both charges' relaxations, the points of both curves, and the searches for lower electronic states (120 atoms): 765 s on 32 vCPUs (AMD EPYC 9755).", "r²SCAN relaxation of the perfect supercell, and band edges in the primitive cell, in our DFT code (120 atoms): 14 s on 32 vCPUs (Intel Xeon)."]}